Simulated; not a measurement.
{"formula": "ZrPdSn", "space_group": "Pnma", "property": "Bader charges", "method": {"name": "r²SCAN, with Bader's analysis of the density", "program": "our DFT code", "known_error": "In our tests on over 100 crystals, our DFT code's and VASP's mean charges of an element differed by 0.01 e in the median, and by about 0.3 e at most, in perchlorates, where our DFT code's match a calculation with all the electrons."}, "notes": ["A Bader charge is not an oxidation state: in a salt it's usually smaller, and in an alloy it also counts how the atoms share the space.", "Our own script averages the atoms' charges, and gives any maximum of the density on a bond between two like atoms of a non-metal or metalloid to those atoms.", "Electrons between the atoms, as in an electride, count as an atom's unless the density has a maximum there.", "The values leave out spin–orbit coupling."], "caution": "The crystal's structure or ground state is in some doubt; see the notes after the results.", "values": {"mean_charges_e": {"Zr": 1.5, "Pd": -0.91, "Sn": -0.59}, "mean_basin_volumes_Å3": {"Zr": 15.9, "Pd": 20.3, "Sn": 23.2}}, "structure": {"cell": {"a": 6.993, "b": 4.255, "c": 7.987}, "sites": [["Zr", "4c", -0.0248, 0.25, 0.1997], ["Pd", "4c", 0.3632, 0.25, 0.9363], ["Sn", "4c", 0.2513, 0.25, 0.6137]], "relaxed_in": "r²SCAN", "starting_structure": "a guess, made by putting other elements into another crystal's structure, and relaxing or resizing it with learned potentials"}, "ground_state": {"method": "r²SCAN", "program": "our DFT code", "energy_above_hull_meV_per_atom": 139, "magnetic_order": "none"}, "notes_on_the_results": {"notes": ["The remaining notes are on the crystal's structure and ground state.", "The crystal's relaxation moved far from the starting structure.", "The crystal lies 139 meV per atom above another structure of this formula, one from the Materials Project in space group F-43m."]}, "run_times": {"this_property": ["Our DFT code, r²SCAN single point with Bader charges (12 atoms, 400 k-points): 14 s on 16 vCPUs (AMD EPYC)."]}}